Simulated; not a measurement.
{"guest": "Br", "face": "C49-TiSi₂(021)", "about": "Br in place of Si, from the face inwards. That bears on whether it gathers at the face of a growing film of TiSi2, or is buried in it. The face was cut from the crystal with a = 3.54, b = 13.59, c = 3.57 Å, with Si outermost. By rev-vdW-DF2's static energies this ending would take up more Si even at the film's Si-poor limit, so the real face would probably be partly covered.", "method": "Plane-wave PAW DFT in VASP 6.6.1, with its usual datasets at 450 eV. rev-vdW-DF2 made the structures, from the proposals of the learned potential PET-MAD. RPBE, BEEF-vdW and r²SCAN+rVV10 are single points on those, with all lengths scaled to each one's own lattice. The face is an ideal one, in a small cell with no other defect, and energies are electronic unless they say otherwise. The slab is Ti24Si48, 11.8 Å thick with its lowest 24 atoms held, in a cell of 0.81 nm² by 25.3 Å. Its k-mesh is 2×2 shifted for structures and 4×4 shifted for energies, which are extrapolated from a Gaussian smearing of 0.2 eV, and have a dipole correction. The slab's runs have no spin, and each state was tested for a magnet from one start in rev-vdW-DF2. Against rev-vdW-DF2's, lengths are +0.8% in RPBE, -0.1% in BEEF-vdW, -0.4% in r²SCAN+rVV10. The guest is counted from HBr less ½ H2, in the gas, and the atom that it replaces from solid Si, which needn't be in equilibrium with this compound.", "search": "One Si atom was replaced in each of 4 of its planes, which belong to 2 unlike sublattices. Energies are compared within each. At each site, PET-MAD relaxed 32 starts up to 1.5 Å off the site, and DFT the lowest one or two that stayed within 2.4 Å of it and left the other atoms on theirs. Any structure in which whole planes of the film had slid was set aside, even if lower, since these values are for the unfaulted film. The guest may be lower between the atoms, on top of the face, or where a neighbour has filled the site, none of which is sought here, and nor is any barrier.", "known_errors": ["Our check against measurements, mostly quoted ones, had only lone atoms in pure metals, with no halogen and only two on a lattice site. It added the interstitials' zero-point energies. For the deepest H's energy against the enthalpy of solution in the bulk, in 14 cases (H), rev-vdW-DF2 was off by a mean 0.11 eV (24% of their mean size), and by 21% in the changes between them, which met our mark. The first figure is 42% in RPBE, 52% in BEEF-vdW and 23% in r²SCAN+rVV10. For the face's state against the deepest, beside the enthalpy of segregation, in 15 cases (C, S, Si and H), rev-vdW-DF2 was off by a mean 0.29 eV (23% of their mean size), and by 56% in the changes between them, which missed our mark. The first figure is 25% in RPBE, 25% in BEEF-vdW and 30% in r²SCAN+rVV10. Those on a lattice site were off by 0.70 eV (50%) and 0.75 eV (79%), against measurements that we had marked beforehand as weak.", "In random samples, the differences between a case's states and tops moved by a mean 0.01 eV (1% of their mean size) and at most 0.10 eV, in 174 cases, with two more k-points each way in rev-vdW-DF2. Lone atoms' formation energies then moved by a mean 0.01 eV (1% of their mean size) and at most 0.14 eV, in 171 cases. The Bader charges' grid wasn't tested.", "Our DFT code, a second code with its own datasets, differed on the energies between states and tops by a mean 0.02 eV (1% of their mean size) and at most 0.14 eV, in 122 cases, and in r²SCAN+rVV10 by a mean 0.02 eV (1% of their mean size) and at most 0.15 eV, in 122 cases. It didn't repeat the formation energies.", "On lattice sites, a larger slab moved those differences in rev-vdW-DF2 by a mean 0.11 eV (13% of their mean size) and at most 0.53 eV, in 18 cases, and the formation energies by a mean 0.09 eV (5% of their mean size) and at most 0.59 eV, in 20 cases.", "Between the atoms, a larger slab moved those differences in rev-vdW-DF2 by a mean 0.08 eV (4% of their mean size) and at most 0.37 eV, in 9 cases, and the formation energies by a mean 0.05 eV (4% of their mean size) and at most 0.20 eV, in 9 cases.", "With three times the starts, on the same potential, 1 of 119 states and 1 of 15 tops were new or over 0.05 eV lower."], "sites": [{"site_under_the_outermost_atoms_Å": 0.0, "sublattice": "A", "the_guest_lies": "beside or over the vacancy, rather than in it", "formation_energy_eV": {"rev-vdW-DF2": -1.66, "RPBE": -1.24, "BEEF-vdW": -1.56, "r²SCAN+rVV10": -1.78, "range": "0.54 eV, 35% of their mean size", "signs": "agree"}, "energy_over_that_at_5.4_Å_eV": {"rev-vdW-DF2": -4.4, "RPBE": -4.69, "BEEF-vdW": -4.77, "r²SCAN+rVV10": -4.86, "range": "0.46 eV, 10% of their mean size", "signs": "agree"}, "in_rev-vdW-DF2": {"move_off_the_site_Å": 1.79, "height_over_the_clean_face's_outermost_atoms_Å": 1.01, "nearest_neighbours_Å": {"Ti": [2.64, 2.64]}, "bader_charge_e": -0.59, "largest_move_of_a_film_atom_Å": 0.22, "it_and_its_neighbours_Å": "Br 0.00 0.00 1.01; Ti 0.81 1.54 -0.98; Ti -1.16 -1.30 -0.98"}}, {"site_under_the_outermost_atoms_Å": 0.3, "sublattice": "B", "the_guest_lies": "beside or over the vacancy, rather than in it", "formation_energy_eV": {"rev-vdW-DF2": -1.02, "RPBE": -0.58, "BEEF-vdW": -0.89, "r²SCAN+rVV10": -1.05, "range": "0.47 eV, 53% of their mean size", "signs": "agree"}, "energy_over_that_at_5.1_Å_eV": {"rev-vdW-DF2": -3.6, "RPBE": -3.89, "BEEF-vdW": -3.96, "r²SCAN+rVV10": -3.99, "range": "0.39 eV, 10% of their mean size", "signs": "agree"}, "in_rev-vdW-DF2": {"move_off_the_site_Å": 1.69, "height_over_the_clean_face's_outermost_atoms_Å": 0.79, "nearest_neighbours_Å": {"Si": [2.49], "Ti": [2.82, 2.82]}, "bader_charge_e": -0.59, "largest_move_of_a_film_atom_Å": 0.23, "it_and_its_neighbours_Å": "Br 0.00 0.00 0.79; Si -1.95 1.35 0.03; Ti 0.53 1.83 -1.29; Ti -1.53 -1.14 -1.29"}}, {"site_under_the_outermost_atoms_Å": 5.1, "sublattice": "B", "the_guest_lies": "in the site", "formation_energy_eV": {"rev-vdW-DF2": 2.58, "RPBE": 3.3, "BEEF-vdW": 3.07, "r²SCAN+rVV10": 2.93, "range": "0.72 eV, 24% of their mean size", "signs": "agree"}, "in_rev-vdW-DF2": {"move_off_the_site_Å": 0.08, "height_over_the_clean_face's_outermost_atoms_Å": -5.01, "nearest_neighbours_Å": {"Ti": [2.65, 2.65, 2.65, 2.73], "Si": [2.72, 2.72, 2.73, 2.73, 3.2, 3.22, 3.22, 3.23]}, "bader_charge_e": -0.66, "largest_move_of_a_film_atom_Å": 0.28, "it_and_its_neighbours_Å": "Br 0.00 0.00 -5.01; Ti -2.12 1.47 -4.42; Ti 0.44 -2.47 -4.14; Ti 2.46 0.46 -4.14; Si 1.82 1.03 -6.76; Si -0.32 -2.06 -6.76; Ti -0.73 0.51 -7.59; Si 0.37 2.12 -3.32; Si -1.85 -1.09 -3.32; Si 1.31 -0.90 -2.23; Si -0.90 2.79 -6.32; Si -2.93 -0.14 -6.32; Si 2.64 -1.82 -5.38"}}, {"site_under_the_outermost_atoms_Å": 5.4, "sublattice": "A", "the_guest_lies": "in the site", "formation_energy_eV": {"rev-vdW-DF2": 2.74, "RPBE": 3.45, "BEEF-vdW": 3.21, "r²SCAN+rVV10": 3.08, "range": "0.71 eV, 23% of their mean size", "signs": "agree"}, "in_rev-vdW-DF2": {"move_off_the_site_Å": 0.11, "height_over_the_clean_face's_outermost_atoms_Å": -5.33, "nearest_neighbours_Å": {"Ti": [2.6, 2.6, 2.67, 2.67, 2.73, 2.73], "Si": [2.7, 2.89]}, "bader_charge_e": -0.78, "largest_move_of_a_film_atom_Å": 0.66, "it_and_its_neighbours_Å": "Br 0.00 0.00 -5.33; Ti -0.20 2.32 -4.16; Ti -2.24 -0.63 -4.16; Ti 1.18 1.33 -7.31; Ti -0.83 -1.58 -7.31; Si 2.08 -1.44 -6.28; Ti 2.56 0.33 -4.44; Ti 0.59 -2.51 -4.44; Si 0.91 -0.63 -2.65"}}], "run_times": ["rev-vdW-DF2 single points on a crystal at several volumes in VASP, 2 runs (2 to 6 atoms): 395 to 1,139 s each on 16 vCPUs (AMD EPYC).", "RPBE single points on a crystal at several volumes in VASP, 2 runs (2 to 6 atoms): 23 to 303 s each on 16 vCPUs (AMD EPYC, Intel Xeon).", "BEEF-vdW single points on a crystal at several volumes in VASP, 2 runs (2 to 6 atoms): 395 to 1,017 s each on 16 vCPUs (AMD EPYC).", "r²SCAN+rVV10 single points on a crystal at several volumes in VASP, 2 runs (2 to 6 atoms): 367 to 1,072 s each on 16 vCPUs (AMD EPYC).", "a search with the learned potential PET-MAD, 5 runs (72 atoms): 45 to 82 s each on 16 vCPUs (AMD EPYC).", "rev-vdW-DF2 relaxation of a slab in VASP, with the learned potential PET-MAD choosing the steps, 7 runs (72 atoms): 432 to 910 s each on 16 vCPUs (AMD EPYC, Intel Xeon).", "rev-vdW-DF2 single point on a slab in VASP, with Bader's charges by critic2, 6 runs (72 atoms): 711 to 1,255 s each on 16 vCPUs (AMD EPYC, Intel Xeon).", "RPBE, BEEF-vdW and r²SCAN+rVV10 single points on a slab in VASP, 5 runs (72 atoms): 3,844 to 7,006 s each on 16 vCPUs (AMD EPYC, Intel Xeon).", "rev-vdW-DF2 test for spin in VASP, 5 runs (72 atoms): 799 to 4,437 s each on 16 vCPUs (AMD EPYC, Intel Xeon).", "rev-vdW-DF2 relaxation of a molecule, and its single points in four functionals, in VASP, 2 runs (2 atoms): 132 to 145 s each on 16 vCPUs (AMD EPYC)."]}